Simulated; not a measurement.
{"formula": "RbLiNpS3", "space_group": "Cmcm", "property": "magnetic ordering temperature, exchange couplings and magnons", "method": {"name": "r²SCAN linear response, with a classical Monte Carlo", "program": "The DFT code and UppASD 6.0.2", "known_error": "Our tests had too few crystals with such spins to give its error."}, "notes": ["These values belong to the calculated collinear order, which may well not be the real one, and another order would have others.", "The spins are turned slightly, with all the electrons free to relax, and the energy is mapped on E = −Σ J e·e over pairs of unit vectors, so a positive J favours parallel spins.", "The response is on a k-mesh of 32 points, with 252 empty bands and a smearing of 0.05 eV.", "The Curie–Weiss temperature is much rougher than an ordering temperature, and can have the wrong sign where couplings compete.", "With the same couplings, quantum spins S would have mean-field and Curie–Weiss temperatures (S + 1)/S times as large as these classical ones.", "The remaining notes are on the crystal's structure and ground state.", "A partly filled 5f shell has several states in r²SCAN, and a calculation can end in one that is up to 0.1 eV per atom above the lowest, with another gap and another ranking of the magnetic orders.", "The ground state's moments on neptunium are the spins alone, without the orbital moments that spin–orbit coupling brings. The real moments on neptunium, and their order, may be quite different, or they may vanish.", "r²SCAN puts the filled 5f levels of neptunium too high and the empty ones too low, so the real gap may be much wider than r²SCAN's.", "r²SCAN+rVV10 can choose the wrong magnetic order, or give one to a crystal that really has none."], "caution": "Some of these results are doubtful; see the notes after them.", "values": {"neel_temperature_K": null}, "structure": {"cell": {"a": 4.079, "b": 14.027, "c": 10.49}, "sites": [["Rb", "4c", 0, 0.2611, 0.25], ["Li", "4c", 0, 0.5401, 0.25], ["Np", "4a", 0, 0, 0], ["S", "4c", 0, 0.95, 0.25], ["S", "8f", 0, 0.3788, 0.5507]], "relaxed_in": "r²SCAN+rVV10", "starting_structure": "a calculated one from the Open Quantum Materials Database"}, "ground_state": {"method": "r²SCAN+rVV10", "program": "dft", "energy_above_hull_meV_per_atom": 0, "magnetic_order": "antiferromagnetic"}, "notes_on_the_results": {"notes": ["Because of the f moments of Np, none of the figures below is given as a value.", "In this calculation it is an insulator. Its spins are Np 2.99 μB, with what they induce around them. Spin–orbit coupling is left out, and the functional describes the f moments of Np badly, so what follows may be far from the truth.", "The chief couplings in meV, each with the first atom's number of such neighbours and how their spins lie: Np–Np +4.41 (2 at 4.08 Å, opposed), −0.16 (1 at 5.25 Å, parallel), −0.11 (1 at 5.25 Å, opposed), +0.19 (2 at 6.64 Å, parallel), +0.13 (2 at 6.64 Å, opposed), +0.02 (4 at 7.30 Å, half opposed), −0.38 (2 at 8.16 Å, parallel).", "All of one atom's couplings add up to: Np −9.34 meV. In such a sum each counts as positive where it favours this order. The model fades them out between 7 and 14 Å, and each sum is of the faded ones, though the chief couplings are given whole. In the model, parallel spins lie 8.9 meV per spin below this order, with the structure held.", "Cooled in UppASD, the model ends in another collinear order, 8.9 meV per spin below this order. In that state the Np–Np pairs at 4.08 Å that are opposed in this order have a mean cosine of +1.00, and the Np–Np pairs at 6.64 Å that are opposed in this order have a mean cosine of +1.00.", "In a classical Monte Carlo (UppASD) the cooled state orders at 5.8 K, against 33 K in mean field. That state isn't the collinear order that was calculated. Couplings from small turns may not hold so far from the calculated order, so they suggest only that turning some spins would lower it. Its couplings of over a twentieth of the strongest join the spins only into chains. The Monte Carlo's figure then rests on what little holds the order together, and on the shape of the sample that was simulated, so it isn't given as a value. Whether and where the real crystal orders would also depend on quantum fluctuations and on the anisotropy, which is left out. The Curie–Weiss temperature is +33 K for these classical spins.", "In our tests this response put near neighbours' couplings up to about 4 meV too far in favour of the order that it started from. With couplings as weak as these, that can decide whether the order is stable, and raise its temperature and its magnons' energies and speeds."]}, "run_times": {"this_property": ["r²SCAN single point (24 atoms, 32 k-points, spin-polarised, light settings): 82 s on 16 vCPUs (Intel Xeon).", "r²SCAN single point with exchange couplings (24 atoms, 32 k-points, spin-polarised): 8.7 min on 32 vCPUs (Intel Xeon).", "UppASD, classical Heisenberg Monte Carlo temperature scan with the model's ground state (4 spins and 148 couplings per cell, supercells of some thousands of spins): 26 s on 16 vCPUs (AMD EPYC).", "Together these used 5.1 vCPU-hours."]}}